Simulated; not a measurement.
{"formula": "Sr2ZnRuO6", "space_group": "C2/m", "property": "surface energy and work function", "of": {"face": "(2 0 -1)", "termination": "half a plane of Zn, with SrO2 at 1.08 Å beneath it as cut"}, "method": {"name": "r²SCAN on a slab", "program": "dft", "known_error": "In our r²SCAN tests on four faces of Fe and Ni, work functions were 0.25 to 1.0 eV too low, and Fe's mean surface energy matched measurement; other magnets' are untested."}, "notes": ["The slab was started in the crystal's magnetic order, and no other was tried at the face.", "The surface stress is rough: in our test on one face of a metal, it went from 0.8 to 1.9 N/m with the mesh and the thickness.", "The moments are sizes, for each element's outermost atoms, however deep those lie. Each is within a sphere whose radius is about 0.4 of its atom's shortest bond, so a change in that bond at the face changes the value by that alone.", "The cut leaves half of one plane on each side, and a face that ends in a whole plane can have very different values.", "The cut breaks 22.4 Sr–O (2.63 to 3.09 Å) and 11.2 Zn–O (2.05 to 2.06 Å) bonds per nm², for the two new faces together.", "The slab is bare and stoichiometric. A learned potential (PET-OMat) chose its cut and starting positions, from which r²SCAN relaxed it, with its middle held. A reconstruction may have been missed, and no other thickness was tried.", "The remaining notes are on the crystal's structure and ground state.", "Without a U, r²SCAN can turn an insulating oxide or halide with moments into a metal.", "r²SCAN can give a metal moments that are too large, or that the real one lacks, and can choose the wrong order."], "caution": "The crystal's structure or ground state is in some doubt; see the notes after the results.", "structure": {"cell": {"a": 9.626, "b": 5.556, "c": 5.621, "beta": 125.56}, "sites": [["Sr", "4i", 0.2502, 0, 0.7479], ["Zn", "2a", 0, 0, 0], ["Ru", "2d", 0, 0.5, 0.5], ["O", "4i", 0.2591, 0, 0.2064], ["O", "8j", 0.0279, 0.2579, 0.2883]], "relaxed_in": "r²SCAN", "starting_structure": "a calculated one from the Alexandria database", "slab": {"atoms": 60, "thickness_A": 13.7, "surface_cell": {"a": 5.57, "b": 9.63, "gamma": 90.1}}}, "values": {"surface_energy_J_per_m2": 1.03, "work_function_eV": 4.45, "tensile_surface_stress_averaged_over_directions_N_per_m": -0.5, "outer_atoms_move_out_from_slab_middle_A": {"Zn": -0.61}, "moment_within_spheres_of_topmost_atoms_μB": {"Ru": 0.89}, "their_moment_within_spheres_in_the_crystal_μB": {"Ru": 1.08}}, "ground_state": {"method": "r²SCAN", "program": "dft", "energy_above_hull_meV_per_atom": 11, "magnetic_order": "ferromagnetic"}, "notes_on_the_results": {"notes": ["Another cut of this face gives 1.12 J/m², as the mean of its two sides.", "The remaining notes are on the crystal's structure and ground state.", "The ground state leaves out spin–orbit coupling, which is strong on Ru, and can change or remove the moments, and with them the order and any gap."]}, "run_times": {"this_property": ["The learned potential PET-OMat, first guess at the structure, which DFT may not use (10 atoms): 10 s on 4 vCPUs (Intel Xeon).", "The learned potential PET-OMat, screening and relaxations of candidate slabs, 3 runs (at most 96 atoms): from 2.9 min (1 face) to 4.0 min (12 faces) on 16 vCPUs, summing to 9.9 min.", "r²SCAN relaxation in a fixed cell, 5 runs (spin-polarised, cell with vacuum): from 75 s (30 atoms, 49 k-points, 6 steps) to 3.7 min (60 atoms, 28 k-points, 10 steps) on 16 vCPUs, summing to 13 min.", "r²SCAN single point, 10 runs (spin-polarised): from 39 s (10 atoms, 1,500 k-points) to 4.0 min (60 atoms, 60 k-points, cell with vacuum) on 16 vCPUs, summing to 18 min.", "Together these used 11 vCPU-hours.", "These runs were for 5 cuts of its faces together."]}}